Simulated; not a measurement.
{"formula": "Mg2In6Ga", "space_group": "C2/m", "property": "plasma frequency and Fermi velocity", "method": {"name": "r²SCAN", "program": "The DFT code and BoltzTraP2 26.3.1", "known_error": "In our tests on 28 metals, its plasma frequencies missed the measured ones by 13% in the median and were mostly too high, most of all in the magnets Fe and FeSn, at 1.7 and 2.6 times the measured."}, "notes": ["BoltzTraP2 interpolated the bands from 12365 irreducible k-points. The sums over the Fermi surface are at 300 K, without spin–orbit coupling. The plasma frequency is Drude's, unscreened. All electrons are taken to have one mean free path λ, which isn't calculated. Correlations that make electrons heavier are left out."], "caution": "The crystal's structure or ground state is in some doubt; see the notes after the results.", "structure": {"cell": {"a": 16.215, "b": 3.173, "c": 9.98, "beta": 121.41}, "sites": [["Mg", "4i", 0.3587, 0, 0.7262], ["In", "4i", 0.025, 0, 0.7007], ["In", "4i", 0.1907, 0, 0.0513], ["In", "4i", 0.3425, 0, 0.4078], ["Ga", "2a", 0, 0, 0]], "relaxed_in": "r²SCAN", "starting_structure": "a calculated one from the Alexandria database"}, "values": {"plasma_frequency_eV": 7.29, "rms_fermi_velocity_1e5_m_per_s": 11.3, "resistivity_times_mean_free_path_1e-16_ohm_m2": 11.1, "lowest_plasma_frequency_eV": 6.92, "highest_plasma_frequency_eV": 7.59, "resistivity_times_mean_free_path_along_best_axis_1e-16_ohm_m2": 10.7, "resistivity_times_mean_free_path_along_worst_axis_1e-16_ohm_m2": 11.9}, "ground_state": {"method": "r²SCAN", "program": "dft", "energy_above_hull_meV_per_atom": 62, "magnetic_order": "none"}, "notes_on_the_results": {"notes": ["The plasma frequency is 7.59 eV at 4° from a, 7.35 along b and 6.92 at 4° from the normal to the ab plane, with a root mean square of 7.29. On their own k-mesh, these sums have 0.39 states per eV and atom at the Fermi level.", "The resistivity times λ is 10.7 × 10⁻¹⁶ Ω m² along a, 10.8 along b and 11.9 normal to the ab plane, with a harmonic mean of 11.1.", "The remaining notes are on the crystal's structure and ground state.", "Another structure of this formula, one from Alexandria in space group P-1, lies 13 meV per atom below the crystal."]}, "run_times": {"this_property": ["r²SCAN single point with band energies, 17 runs (9 atoms, 216 k-points): from 9 s (bands at 320 k-points) to 86 s (bands at 2,473 k-points) on 16 vCPUs, summing to 8.4 min.", "BoltzTraP2, band interpolation and Boltzmann transport, 4 runs (9 atoms, 7 bands): from 16 s (275 irreducible k-points) to 28 s (1,968 irreducible k-points) on 4 vCPUs (Intel Xeon), summing to 81 s.", "BoltzTraP2, band interpolation and Boltzmann transport, 2 runs (9 atoms, 7 bands): 77 s (5,811 irreducible k-points) and 7.9 min (12,365 irreducible k-points) on 32 vCPUs (AMD EPYC).", "Together these used 7.2 vCPU-hours."]}}